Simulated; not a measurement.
{"formula": "Pu2C2I", "space_group": "C2/c", "property": "electric field gradients and quadrupole couplings", "method": {"name": "r²SCAN", "program": "dft", "known_error": "In our tests on 74 crystals, none a known magnet or with a U, 83 quadrupole couplings lay typically 10% from the measured ones, but small ones can be far off, and in four salts with nearly degenerate d orbitals Fe's Mössbauer splittings were mostly 1.6 to 3 times too large."}, "notes": ["The gradients are for atoms at rest. Vzz is the tensor's principal value of largest size. A coupling is the size of eQVzz/h, for the isotope's tabulated quadrupole moment Q (Stone, IAEA, INDC(NDS)-0833, 2021).", "Spin–orbit coupling is left out, which can move the gradients at and beside Pu and I. In our tests it moved some heavy elements' by next to nothing, and Bi's in Bi₂Se₃ by over half.", "The remaining notes are on the crystal's structure and ground state.", "A partly filled 5f shell has several states in r²SCAN, and a calculation can end in one that is up to 0.1 eV per atom above the lowest, with another gap and another ranking of the magnetic orders. In our tests, r²SCAN's volumes for metals with moments on plutonium ran from 6% too small to 10% too large.", "The ground state's moments on plutonium are the spins alone, without the orbital moments that spin–orbit coupling brings. The real moments on plutonium, and their order, may be quite different, and in many such metals they vanish.", "r²SCAN puts the filled 5f levels of plutonium too high and the empty ones too low, so the real gap may be much wider than r²SCAN's.", "r²SCAN can choose the wrong magnetic order, or give one to a crystal that really has none."], "caution": "The crystal's structure or ground state is in some doubt; see the notes after the results.", "structure": {"cell": {"a": 15.499, "b": 4.187, "c": 6.577, "beta": 99.32}, "sites": [["Pu", "8f", 0.1606, 0.1887, 0.1528], ["C", "8f", 0.2248, 0.3737, 0.5241], ["I", "4e", 0, 0.7135, 0.25]], "relaxed_in": "r²SCAN", "starting_structure": "a calculated one from the Alexandria database"}, "values": {"sites": {"Pu": {"Vzz_1e21_V_per_m2": null}, "C": {"Vzz_1e21_V_per_m2": -3.45, "asymmetry": 0.34}, "I": {"Vzz_1e21_V_per_m2": 13.2, "asymmetry": 0.62, "Vzz_axis": "at 44° to its shortest bond (to Pu)", "isotope": "127I", "quadrupole_coupling_size_MHz": 219, "highest_NQR_line_MHz": 61.8}}}, "ground_state": {"method": "r²SCAN", "program": "dft", "energy_above_hull_meV_per_atom": 0, "magnetic_order": "antiferromagnetic"}, "notes_on_the_results": {"notes": ["In 10²¹ V/m², Vzz comes out as −22.3 (asymmetry 0.26) at Pu. That isn't given as a value, since the f shell may be partly filled, and this calculation can't be relied on for which of its orbitals are filled.", "By Löwdin's projections, I's p orbital along the axis of Vzz holds 1.62 electrons, and the two across it 1.72 each on average. These counts move charge from anions to cations, so they compare only between sites with like neighbours, and to about 0.03 electron. In our tests an imbalance of under 0.2 electron followed the gradient poorly.", "The gradients are those of the magnetic state, whose order, uneven filling of the orbitals or slight distortion can give a site a gradient or an asymmetry that the structure's symmetry forbids. Where it makes a site's atoms differ, the largest is given. Vzz runs from −22.3 to +12.4 at Pu and from −3.45 to −3.26 at C. An NQR line leaves out the hyperfine field of that order, which would split it.", "The remaining notes are on the crystal's structure and ground state.", "One compound that might be among its lowest competing phases, Pu₇C₃I₁₀ (structure by analogy, space group P-1, with 40 atoms in its primitive cell), went uncalculated, so the energy above the hull may be too low.", "In its magnetic order, a distortion shifts atoms by up to 0.01 Å, which is averaged out in the structure that is given."]}, "run_times": {"this_property": ["r²SCAN single point with electric field gradients, 2 runs (20 atoms, spin-polarised): 5.8 min (240 k-points) and 17 min (480 k-points) on 32 vCPUs.", "r²SCAN single point (20 atoms, 240 k-points, spin-polarised): 10 min on 32 vCPUs (Intel Xeon).", "Together these used 18 vCPU-hours."]}}